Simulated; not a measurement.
{"formula": "HfZrFeGe2", "space_group": "C2/m", "property": "magnetic ground state among collinear orders", "method": {"name": "r²SCAN", "program": "dft", "known_error": "On metals of V to Ni other than oxides and halides in our tests, it told rightly whether a magnet has a net moment or is an antiferromagnet in 82 of 96, made strong magnets' net moments 14% too large on average, and gave moments to 13 of 22 that have no magnetic order. Its competing phases and elements may have used any of our builds. Put on one zero, their energies agreed within 0.13 meV per atom in nine of ten, but about one magnetic run in fifty ended in another state."}, "notes": ["The moments are spins alone, and a site's is that within a sphere whose radius is about 0.4 of its atom's shortest bond.", "The values with spin–orbit coupling rest on a further run, with no atom moved and the spins started along c. All the others leave it out.", "r²SCAN puts the magnetic metals Cr, Fe and Co too low in energy beside many of their compounds, so one that has been made can seem unstable, most of all where that element is among its competing phases.", "Plain r²SCAN's moments in the antiferromagnetic metals that we tested were about right where the measured ones are large, but 1 to 2 μB too high where those are about 2 μB or less. Plain r²SCAN also gives moments, small or large, to many metals that have no magnetic order."], "caution": "Some of these results are doubtful; see the notes after them.", "structure": {"cell": {"a": 10.06, "b": 3.95, "c": 9.691, "beta": 118.1}, "sites": [["Hf", "4i", 0.0064, 0, 0.33], ["Zr", "4i", 0.1873, 0, 0.1007], ["Fe", "4i", 0.2848, 0, 0.6332], ["Ge", "4i", 0.3544, 0, 0.424], ["Ge", "4i", 0.4798, 0, 0.1225]], "relaxed_in": "r²SCAN", "starting_structure": "a calculated one from the Open Quantum Materials Database"}, "values": {"magnetic_order": "antiferromagnetic", "kind_of_order_is_decided_in_this_method": true, "net_moment_μB_per_formula_unit": 0.0, "site_moments_μB": {"Hf": [0.04, -0.04], "Fe": [2.1, -2.1]}, "with_spin_orbit": {"sizes_of_spin_moments_μB": {"Fe": 2.1}}, "without_it_on_the_same_k_points": {"sizes_of_spin_moments_μB": {"Fe": 2.11}}, "list_of_orders": [{"order": "the ground state's order (spins opposed in half of the Fe–Fe pairs at 3.07 Å, all at 5.29 Å, none at 6.04 Å and none at 6.33 Å)", "energy_meV_per_magnetic_atom": -18.4}, {"order": "spins opposed in half of the Fe–Fe pairs at 3.07 Å, none at 5.29 Å, all at 6.04 Å and none at 6.33 Å", "energy_meV_per_magnetic_atom": -18.2}, {"order": "spins opposed in half of the Fe–Fe pairs at 3.07 Å, none at 5.29 Å, none at 6.04 Å and none at 6.33 Å", "energy_meV_per_magnetic_atom": -13.3}, {"order": "spins opposed in half of the Fe–Fe pairs at 3.07 Å, none at 5.29 Å, all at 6.04 Å and all at 6.33 Å", "energy_meV_per_magnetic_atom": -1.5}, {"order": "parallel spins", "energy_meV_per_magnetic_atom": 0}, {"order": "spins opposed in all of the Fe–Fe pairs at 3.07 Å, all at 5.29 Å, all at 6.04 Å and none at 6.33 Å", "energy_meV_per_magnetic_atom": 27}]}, "ground_state": {"method": "r²SCAN", "program": "dft", "energy_above_hull_meV_per_atom": 49}, "notes_on_the_results": {"notes": ["By their coarse meshes of k-points, the list's energies can be several meV off.", "Spins are opposed in half of the Fe–Fe pairs at 3.06 Å and in all at 3.95 Å. The spins form (110) layers 1.6 to 2.1 Å apart, two up and two down.", "This is the lowest state found from 19 collinear starts. The list's distances and energies, per Fe, are from rougher runs with fewer k-points, on the structure relaxed from parallel spins. With the two compared states relaxed and with the full k-points, this state lies 64 meV per Fe below parallel spins. The list leaves out further states, from +6.3 up.", "By our own fit to the orders' energies, the couplings compete. So a non-collinear order, which this search leaves out, may be lower.", "This order ends lower than in the list, after a relaxation that strains the crystal by up to 2.9% and shifts atoms by up to 0.09 Å."]}}